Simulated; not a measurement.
{"formula": "TiNbRh2", "space_group": "P4/mmm", "property": "plasma frequency and Fermi velocity", "method": {"name": "r²SCAN", "program": "The DFT code and BoltzTraP2 26.3.1", "known_error": "In our tests on 28 metals, its plasma frequencies missed the measured ones by 13% in the median and were mostly too high, most of all in the magnets Fe and FeSn, at 1.7 and 2.6 times the measured."}, "notes": ["BoltzTraP2 interpolated the bands from 720 irreducible k-points. The sums over the Fermi surface are at 300 K, without spin–orbit coupling. The plasma frequency is Drude's, unscreened. All electrons are taken to have one mean free path λ, which isn't calculated. Correlations that make electrons heavier are left out."], "structure": {"cell": {"a": 2.924, "c": 7.11}, "sites": [["Ti", "1a", 0, 0, 0], ["Nb", "1b", 0, 0, 0.5], ["Rh", "2h", 0.5, 0.5, 0.2208]], "relaxed_in": "r²SCAN", "starting_structure": "a calculated one from the Open Quantum Materials Database"}, "values": {"plasma_frequency_eV": 4.52, "rms_fermi_velocity_1e5_m_per_s": 5.5, "resistivity_times_mean_free_path_1e-16_ohm_m2": 15.1, "lowest_plasma_frequency_eV": 2.91, "highest_plasma_frequency_eV": 5.14, "resistivity_times_mean_free_path_along_best_axis_1e-16_ohm_m2": 12.2, "resistivity_times_mean_free_path_along_worst_axis_1e-16_ohm_m2": 28.4}, "ground_state": {"method": "r²SCAN", "program": "dft", "energy_above_hull_meV_per_atom": 0, "magnetic_order": "none"}, "notes_on_the_results": {"notes": ["The plasma frequency is 5.14 eV in the ab plane and 2.91 along c, with a root mean square of 4.52. On their own k-mesh, these sums have 0.39 states per eV and atom at the Fermi level.", "The resistivity times λ is 12.2 × 10⁻¹⁶ Ω m² in the ab plane and 28.4 along c, with a harmonic mean of 15.1."]}, "run_times": {"this_property": ["r²SCAN single point with band energies, 5 runs (4 atoms, 726 k-points): from 8 s (bands at 126 k-points) to 14 s (bands at 720 k-points) on 4 vCPUs (AMD EPYC), summing to 58 s.", "BoltzTraP2, band interpolation and Boltzmann transport, 3 runs (4 atoms, 6 bands): from 10 s (126 irreducible k-points) to 13 s (720 irreducible k-points) on 4 vCPUs (AMD EPYC), summing to 35 s.", "Together these used 6.2 vCPU-minutes."]}}